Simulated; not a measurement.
{"formula": "NiGePoO", "space_group": "P4/nmm", "property": "relaxed structure and formation energy", "method": {"name": "r²SCAN+rVV10", "program": "our DFT code", "known_error": "On layered crystals in our tests, it missed measured formation enthalpies by 0.08 eV per atom and volumes by 1.9% on average."}, "notes": ["DFT took every step of the relaxation. No distortion of lower symmetry was looked for, except any that an order of spins or orbitals brings, so the crystal may be unstable against one.", "The values with spin–orbit coupling rest on a further run, with no atom moved and the spins started along c. All the others leave it out. In our tests on six compounds, our DFT code and VASP differed by 0.01 eV per atom on average in the coupling's effect on the formation energy.", "The hull is built from a list of measured and predicted phases of these elements, in the same method. Most of those were relaxed by a learned potential and then loosely by DFT, which in a few left the potential's cell as it was.", "In our tests the cohesive energies of 22 transition metals missed by 0.4 eV per atom on average, and a compound carries its elements' errors in proportion.", "Without spin–orbit coupling, which lowers free atoms of Tl, Pb, Bi and Po, the cohesive energy is too high.", "The density takes Po's mass number as 209.", "The states at the Fermi level are averaged over about 0.1 eV.", "Our list of phases has no other structure of this formula, so none was compared.", "Nearly all the compounds of Po from which the hull is built are copies of like elements' compounds, so a missing competing phase is likelier than usual.", "Polonium has no stable isotope, so this crystal is radioactive."], "caution": "Some of these results are doubtful; see the notes after them.", "values": {"formation_energy_eV_per_atom": -0.404, "energy_above_hull_meV_per_atom": 421, "cohesive_energy_eV_per_atom": 3.97, "band_gap_eV": 0.0, "states_at_fermi_level_per_eV_per_atom": 0.3, "unenhanced_sommerfeld_coefficient_mJ_per_K2_per_mol_of_atoms": 0.7, "density_g_per_cm3": 7.85, "volume_Å3_per_atom": 18.84, "magnetic_order": "ferromagnetic", "kind_of_order_is_decided_in_this_method": false, "net_moment_μB_per_formula_unit": 0.25, "formation_energy_with_spin_orbit_eV_per_atom": -0.374, "band_gap_with_spin_orbit_eV": 0.0, "states_at_fermi_level_with_spin_orbit_per_eV_per_atom": 0.27, "dimensions_of_bonding": 2, "is_polar": false, "nearest_neighbours_Å": {"Ge–O": 1.83, "Ni–Ni": 2.42, "Ni–Po": 2.62}, "neighbours": {"Ni": "4 Ni at 2.42 Å and 4 Po at 2.62 Å", "Ge": "5 O (1 at 1.83 and 4 at 2.46 Å)", "Po": "4 Ni at 2.62 Å", "O": "5 Ge (1 at 1.83 and 4 at 2.46 Å) [OGe₅ square pyramid]"}, "shortest_distances_of_other_pairs_Å": {"Ge–Ge": 3.3, "Po–Po": 3.43}, "lowest_mixture_of_other_formulas": [{"formula": "GeO2", "space_group": "P4_2/mnm", "share_of_atoms": 0.375, "formation_energy_eV_per_atom": -1.903, "structure_is_from": "the Materials Project"}, {"formula": "Ni5Ge3", "space_group": "C2/c", "share_of_atoms": 0.333, "formation_energy_eV_per_atom": -0.289, "structure_is_from": "the Materials Project"}, {"formula": "Po", "space_group": "P3_221", "share_of_atoms": 0.167, "formation_energy_eV_per_atom": -0.024, "lies_below_the_elements_reference": true, "structure_is_by_analogy": true}, {"formula": "NiPo2", "space_group": "P-3m1", "share_of_atoms": 0.125, "formation_energy_eV_per_atom": -0.091, "structure_is_by_analogy": true}], "energy_above_that_mixture_meV_per_atom": 421}, "structure": {"origin_choice": 2, "cell": {"a": 3.428, "c": 12.822}, "sites": [["Ni", "2a", 0.75, 0.25, 0], ["Ge", "2c", 0.25, 0.25, 0.4125], ["Po", "2c", 0.25, 0.25, 0.8452], ["O", "2c", 0.25, 0.25, 0.5555]], "relaxed_in": "r²SCAN+rVV10", "before_relaxation": {"source": "a guess, made by putting other elements into another crystal's structure, with its cell estimated from like compounds, by learned potentials and a fit to DFT's volumes", "space_group": "P4/nmm", "origin_choice": 2, "cell": {"a": 3.514, "c": 12.467}, "sites": [["Ni", "2a", 0.75, 0.25, 0], ["Ge", "2c", 0.25, 0.25, 0.4095], ["Po", "2c", 0.25, 0.25, 0.8535], ["O", "2c", 0.25, 0.25, 0.5577]]}}, "notes_on_the_results": {"notes": ["Through its 5 O, Ge shares edges with 8 Ge, and corners with 4 Ge (Ge–O–Ge 161°). That count leaves out Ni and Po.", "The strongest bonds, judged by their lengths, form layers and separate GeO groups, and the shortest contact between those is Ge–O at 2.46 Å. That joins two of one kind of part, and not parts of different kinds.", "The formation energy is relative to ferromagnetic fcc Ni, diamond Ge, simple cubic Po and O₂ molecules.", "The relaxed crystal is itself among the listed phases, one built by analogy with a form of NiGeOTe.", "The magnetic order is undecided, since the lowest states are too close to rank with confidence. DFT often gives a metal weak moments that the real one lacks, so this one's may not be real.", "Its electrons could fill whole bands, but these overlap the next by at least 1.35 eV."]}, "run_times": {"relaxation_and_ground_state": ["Our DFT code, r²SCAN+rVV10 single point, 4 runs (8 atoms): from 27 s (288 k-points, light settings) to 77 s (288 k-points, spin-polarised, light settings) on 4 vCPUs (Intel Xeon), summing to 3.5 min.", "Our DFT code, r²SCAN+rVV10 single point, 6 runs (16 atoms, 144 k-points, spin-polarised, light settings): 15 to 50 s each on 16 vCPUs, summing to 3.2 min.", "Our DFT code, r²SCAN+rVV10 relaxation, 4 runs (spin-polarised): from 43 s (16 atoms, 288 k-points, 3 steps) to 3.2 min (8 atoms, 576 k-points, 10 steps) on 16 vCPUs, summing to 8.4 min.", "Our DFT code, r²SCAN+rVV10 single point with band energies (8 atoms, 576 k-points, bands at 162 k-points, spin-polarised): 22 s on 16 vCPUs (AMD EPYC).", "Our DFT code, r²SCAN+rVV10 single point with density of states (8 atoms, 144 k-points, 1,152-point k-mesh for the density of states, spin-polarised): 28 s on 16 vCPUs (Intel Xeon).", "Our DFT code, r²SCAN+rVV10+SOC single point with density of states (8 atoms, 144 k-points, 1,152-point k-mesh for the density of states): 4.0 min on 16 vCPUs (Intel Xeon).", "Together these used 4.6 vCPU-hours."]}}